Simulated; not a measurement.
{"formula": "CaMnSn", "space_group": "P4/nmm", "property": "surface energy and band edges", "of": {"face": "(1 0 1)", "termination": "Ca, with Mn at 0.67 Å beneath it as cut"}, "method": {"name": "r²SCAN on a slab, with HSE06 for the band edges that are marked so", "program": "dft", "known_error": "Magnets with a gap are untested, and on ten faces of other crystals ionisation energies were on average 0.8 eV too low in r²SCAN and 0.4 eV off in HSE06, and up to 1.7 and 1.1 too low."}, "notes": ["The slab was started in the crystal's magnetic order, and no other was tried at the face.", "The moments are sizes, for each element's outermost atoms, however deep those lie. Each is within a sphere whose radius is about 0.4 of its atom's shortest bond, so a change in that bond at the face changes the value by that alone.", "The slab's atoms weren't shaken in DFT, so any distortion that orders the orbitals at the face may have been missed. In our tests with a U on six faces whose ions have a choice of orbitals, shaking lowered two surface energies, by 12 and 23%.", "The slab is bare and stoichiometric. A learned potential (PET-OMat) chose its cut and starting positions, from which r²SCAN relaxed it, with its middle held. A reconstruction may have been missed.", "The values leave out spin–orbit coupling.", "The remaining notes are on the crystal's structure and ground state.", "r²SCAN can choose the wrong magnetic order, or give one to a crystal that really has none."], "caution": "Some of these results are doubtful; see the notes after them.", "values": {"surface_energy_J_per_m2": 0.94, "ionisation_energy_eV": 2.47, "electron_affinity_eV": 2.18, "ionisation_energy_hse06_eV": 2.54, "electron_affinity_hse06_eV": 2.06, "gap_at_face_eV": 0.29, "tensile_surface_stress_averaged_over_directions_N_per_m": 0.0, "outer_atoms_move_out_from_slab_middle_A": {"Ca": -0.31}, "moment_within_spheres_of_topmost_atoms_μB": {"Mn": 4.23}, "their_moment_within_spheres_in_the_crystal_μB": {"Mn": 4.13}}, "structure": {"origin_choice": 2, "cell": {"a": 4.507, "c": 7.428}, "sites": [["Ca", "2c", 0.25, 0.25, 0.3267], ["Mn", "2a", 0.75, 0.25, 0], ["Sn", "2c", 0.25, 0.25, 0.7737]], "relaxed_in": "r²SCAN", "starting_structure": "a measured one from the Crystallography Open Database", "slab": {"atoms": 60, "thickness_A": 19.3, "surface_cell": {"a": 4.51, "b": 17.38, "gamma": 90.0}}}, "ground_state": {"method": "r²SCAN", "program": "dft", "energy_above_hull_meV_per_atom": 0, "magnetic_order": "antiferromagnetic"}, "notes_on_the_results": {"notes": ["Those differ slightly, which adds to the error of any difference between the runs, and can by itself fail a check.", "The cut breaks 10.2 Ca–Sn (3.27 Å) and 5.1 Mn–Sn (2.81 Å) bonds per nm², besides 15.3 Ca–Mn (3.31 Å), 5.1 Ca–Ca (4.10 Å) and 5.1 Mn–Mn (3.19 Å) contacts, for the two new faces together.", "Another cut of this face gives 1.23 J/m².", "The remaining notes are on the crystal's structure and ground state.", "Calculated moments can open a gap as narrow as this crystal's in one that is really a metal, as r²SCAN's do in TaSe₂, though a real gap may also be wider."]}, "run_times": {"this_property": ["The learned potential PET-OMat, first guess at the structure, which DFT may not use (12 atoms): 11 s on 4 vCPUs (AMD EPYC).", "The learned potential PET-OMat, screening and relaxations of candidate slabs, 3 runs (at most 96 atoms): from 57 s (1 face) to 2.7 min (12 faces) on 16 vCPUs (AMD EPYC), summing to 5.0 min.", "r²SCAN relaxation in a fixed cell, 12 runs (spin-polarised, cell with vacuum): from 17 s (12 atoms, 25 k-points, 5 steps) to 5.3 min (60 atoms, 24 k-points, 4 steps) on 16 vCPUs (AMD EPYC), summing to 22 min.", "r²SCAN single point, 5 runs (12 atoms, spin-polarised): from 19 s (147 k-points) to 33 s (112 k-points) on 4 vCPUs (AMD EPYC), summing to 2.1 min.", "r²SCAN single point, 15 runs (spin-polarised): from 22 s (36 atoms, 4 k-points, cell with vacuum) to 6.4 min (60 atoms, 48 k-points, cell with vacuum) on 16 vCPUs (AMD EPYC), summing to 23 min.", "r²SCAN single point with band energies, 3 runs (spin-polarised, cell with vacuum): from 55 s (24 atoms, 49 k-points, bands at 28 k-points) to 3.1 min (60 atoms, 14 k-points, bands at 18 k-points) on 16 vCPUs (AMD EPYC), summing to 7.1 min.", "r²SCAN single point with band energies, 2 runs (12 atoms, bands at 1 k-point, spin-polarised): 11 s (36 k-points) and 16 s (98 k-points) on 4 vCPUs (AMD EPYC).", "HSE06 single point with band energies, 2 runs (12 atoms, 36 k-points, spin-polarised): 45 s (bands at 3 k-points) and 49 s (bands at 4 k-points) on 16 vCPUs (AMD EPYC).", "HSE06 single point (12 atoms, 36 k-points, spin-polarised): 89 s on 16 vCPUs (AMD EPYC).", "HSE06 single point, 5 runs (spin-polarised, cell with vacuum): from 61 s (12 atoms, 16 k-points) to 10 min (36 atoms, 10 k-points) on 16 vCPUs (AMD EPYC), summing to 32 min.", "Together these used 25 vCPU-hours.", "These runs were for 5 cuts of its faces together."]}}